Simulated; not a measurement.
{"formula": "FrZnF4", "space_group": "I4/mcm", "property": "electric field gradients and quadrupole couplings", "method": {"name": "r²SCAN", "program": "dft", "known_error": "In our tests on 74 crystals, none a known magnet or with a U, 83 quadrupole couplings lay typically 10% from the measured ones, but small ones can be far off, and in four salts with nearly degenerate d orbitals Fe's Mössbauer splittings were mostly 1.6 to 3 times too large."}, "notes": ["The gradients are for atoms at rest. Vzz is the tensor's principal value of largest size. A coupling is the size of eQVzz/h, for the isotope's tabulated quadrupole moment Q (Stone, IAEA, INDC(NDS)-0833, 2021). A site's number counts its element's sites in the structure's order.", "We haven't compared a gradient at Fr with measurement, so the known error doesn't cover it.", "The gradients are those of the magnetic state, whose order, uneven filling of the orbitals or slight distortion can give a site a gradient or an asymmetry that the structure's symmetry forbids. Where it makes a site's atoms differ, the largest is given. An NQR line leaves out the hyperfine field of that order, which would split it.", "The values leave out spin–orbit coupling.", "The remaining notes are on the crystal's structure and ground state.", "Nearly all the compounds of Fr from which the hull is built are copies of like elements' compounds, so a missing competing phase is likelier than usual.", "r²SCAN can choose the wrong magnetic order, or give one to a crystal that really has none."], "caution": "The crystal's structure or ground state is in some doubt; see the notes after the results.", "values": {"sites": {"Fr": {"Vzz_1e21_V_per_m2": 2.49, "asymmetry": 0.02}, "Zn": {"Vzz_1e21_V_per_m2": 1.79, "asymmetry": 0.78, "Vzz_axis": "at right angles to c (towards a neighbouring F)", "isotope": "67Zn", "quadrupole_coupling_size_MHz": 5.28, "highest_NQR_line_MHz": 1.45}, "F1": {"Vzz_1e21_V_per_m2": 17.1, "asymmetry": 0.08}, "F2": {"Vzz_1e21_V_per_m2": 19.6, "asymmetry": 0.03}}}, "structure": {"cell": {"a": 5.698, "c": 12.566}, "sites": [["Fr", "4a", 0, 0, 0.25], ["Zn", "4d", 0, 0.5, 0], ["F", "8g", 0, 0.5, 0.1459], ["F", "8h", 0.2347, 0.7347, 0]], "relaxed_in": "r²SCAN", "starting_structure": "a guess, made by putting other elements into another crystal's structure, with its cell estimated from like compounds, by learned potentials and a fit to DFT's volumes"}, "ground_state": {"method": "r²SCAN", "program": "dft", "energy_above_hull_meV_per_atom": 0, "magnetic_order": "antiferromagnetic"}, "notes_on_the_results": {"notes": ["The remaining notes are on the crystal's structure and ground state.", "The crystal's relaxation began in space group C2/c with 12 atoms in the primitive cell, and ended within 0.03 Å of the higher symmetry of space group I4/mcm.", "Where a spin is spread over several atoms, as here, the gap in r²SCAN was typically about half of HSE06's in our tests."]}, "run_times": {"this_property": ["r²SCAN single point with electric field gradients (24 atoms, 100 k-points, spin-polarised): 50 s on 16 vCPUs (Intel Xeon)."]}}